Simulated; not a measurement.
{"formula": "FrPt2Se3", "space_group": "R-3m", "property": "spin–orbit splittings at the band edges", "method": {"name": "r²SCAN with spin–orbit coupling", "program": "dft", "known_error": "In our tests on 11 semiconductors with no atom heavier than tellurium, r²SCAN's split-off energies were typically 5% under the measured ones (in Carrier and Wei, arXiv:cond-mat/0403409), while its gaps are usually too narrow, and its spin splittings have had only one test against measurement (Sakano et al., arXiv:1205.3005)."}, "notes": ["The bands, and so the gap, were made self-consistent with spin–orbit coupling, with no atom moved.", "The crystal has an inversion, which with time reversal keeps every level twofold, so no band's spins are split.", "Coordinates of k are in the reciprocal axes of the conventional cell.", "The remaining notes are on the crystal's structure and ground state.", "Nearly all the compounds of Fr from which the hull is built are copies of like elements' compounds, so a missing competing phase is likelier than usual.", "The gap in r²SCAN+rVV10 is typically 20 to 30% too narrow, by our tests.", "With spin–orbit coupling a gap in r²SCAN+rVV10 is usually too narrow, so it needn't be nearer the real one than the gap without."], "structure": {"cell": {"a": 7.403, "c": 21.674}, "sites": [["Fr", "6c", 0, 0, 0.1999], ["Pt", "3a", 0, 0, 0], ["Pt", "9e", 0.5, 0, 0], ["Se", "18h", 0.1625, 0.8375, 0.6089]], "relaxed_in": "r²SCAN+rVV10", "starting_structure": "a guess, made by putting other elements into another crystal's structure, with its cell estimated from like compounds, by learned potentials and a fit to DFT's volumes"}, "values": {"r²SCAN_gap_without_the_coupling_eV": 1.25, "r²SCAN_gap_with_the_coupling_eV": 1.05, "valence_top_at": "zone-boundary point k = (0, 0.5, 1)", "conduction_bottom_at": "zone-boundary point k = (0, 0.5, 1)", "valence_spin_splitting_meV": 0, "valence_spin_splitting_coefficient_α_eV_Å": 0, "conduction_spin_splitting_meV": 0, "conduction_spin_splitting_coefficient_α_eV_Å": 0}, "ground_state": {"method": "r²SCAN+rVV10", "program": "dft", "energy_above_hull_meV_per_atom": 0, "magnetic_order": "none"}, "notes_on_the_results": {"notes": ["Without the coupling, neither edge is a threefold level that lies clear of the other bands, so no split-off energy is given."]}, "run_times": {"this_property": ["r²SCAN single point, 2 runs (12 atoms): 15 s (3×3×3 k-mesh) and 29 s (5×5×5 k-mesh) on 4 vCPUs (Intel Xeon).", "r²SCAN single point with band energies, 2 runs (12 atoms, 3×3×3 k-mesh): 21 s (bands at 16 k-points) and 43 s (bands at 40 k-points) on 4 vCPUs (Intel Xeon).", "r²SCAN+SOC single point with band energies (12 atoms, 3×3×3 k-mesh, with a search for the band edges over many further k-points): 4.7 min on 16 vCPUs (Intel Xeon).", "Together these used 82 vCPU-minutes."]}}